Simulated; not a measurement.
{"formula": "Sr3GeN3", "space_group": "R-3", "property": "relaxed structure and formation energy", "method": {"name": "r²SCAN", "program": "dft", "known_error": "On compounds other than oxides and halides in our tests, it missed measured formation enthalpies by 0.06 eV per atom and volumes by 1.6% on average. Its competing phases and elements may have used any of our builds. Put on one zero, their energies agreed within 0.13 meV per atom in nine of ten, but about one magnetic run in fifty ended in another state."}, "notes": ["A learned potential took the relaxation's first steps, and DFT finished it. No distortion of lower symmetry was looked for, except any that an order of spins or orbitals brings, so the crystal may be unstable against one.", "The hull is built from a list of measured and predicted phases of these elements, in the same method. Most of those were relaxed by a learned potential and then loosely by DFT, which in a few left the potential's cell as it was.", "The formation energy is relative to fcc Sr (ferromagnetic in r²SCAN, unlike the real metal; the moments lower that metal by about 8 meV per Sr atom), diamond Ge and N₂ molecules.", "Our list of phases has no other structure of this formula, so none was compared."], "caution": "Some of these results are doubtful; see the notes after them.", "structure": {"cell": {"a": 9.677, "c": 9.803}, "sites": [["Sr", "18f", 0.0504, 0.2801, 0.1723], ["Ge", "6c", 0, 0, 0.3698], ["N", "18f", 0.0408, 0.2051, 0.6927]], "relaxed_in": "r²SCAN", "before_relaxation": {"source": "a calculated one from the Open Quantum Materials Database", "space_group": "R-3", "cell": {"a": 9.691, "c": 9.777}, "sites": [["Sr", "18f", 0.0507, 0.2787, 0.1707], ["Ge", "6c", 0, 0, 0.37], ["N", "18f", 0.0413, 0.2067, 0.6926]]}}, "values": {"formation_energy_eV_per_atom": -0.802, "energy_above_hull_meV_per_atom": 0, "cohesive_energy_eV_per_atom": 4.18, "band_gap_eV": 0.43, "gap_is_direct": false, "least_direct_gap_eV": 0.76, "density_g_per_cm3": 4.73, "volume_Å3_per_atom": 18.93, "magnetic_order": "none", "dimensions_of_bonding": 3, "is_polar": false, "nearest_neighbours_Å": {"Ge–N": 1.92, "Sr–N": 2.57}, "neighbours": {"Sr": "5 N at 2.57 to 2.87 Å [SrN₅ square pyramid]", "Ge": "3 N at 1.92 Å and 1 Ge at 2.55 Å [GeN₃, with angles of 110°]", "N": "1 Ge at 1.92 Å and 5 Sr at 2.57 to 2.87 Å"}, "shortest_distances_of_other_pairs_Å": {"Sr–Ge": 3.16, "Sr–Sr": 3.36}, "lowest_mixture_of_other_formulas": [{"formula": "Sr4GeN4", "space_group": "P2_1/c", "share_of_atoms": 0.643, "formation_energy_eV_per_atom": -0.789, "structure_is_from": "OQMD"}, {"formula": "Sr2GeN2", "space_group": "P4_2/mbc", "share_of_atoms": 0.357, "formation_energy_eV_per_atom": -0.819, "structure_is_from": "the Materials Project"}], "energy_above_that_mixture_meV_per_atom": -2}, "notes_on_the_results": {"notes": ["With a gap as narrow as this crystal's, r²SCAN can put the wrong valley lowest, as it does in Ge.", "Through its 5 N, Sr shares edges with 6 Sr and 1 Ge, and corners with 8 Sr (Sr–N–Sr 100 to 165°) and 3 Ge. Through its 3 N, Ge shares edges with 3 Sr, and corners with 9 Sr.", "The relaxed crystal is itself among the listed phases, one from OQMD.", "No moments survive from a start with parallel spins.", "The band gap is indirect, from a point near k = (0, 0, 0.62) to Γ. The least direct gap lies at a point near k = (0, 0, 0.43). Here k is in the reciprocal axes of the conventional cell.", "In r²SCAN, a gap as narrow as this crystal's is often half the real one, or less."]}, "run_times": {"relaxation_and_ground_state": ["The learned potential PET-MAD, first guess at the structure, which DFT may not use (14 atoms): 14 s on 4 vCPUs (Intel Xeon).", "r²SCAN single point, 2 runs (14 atoms): 19 s (160 k-points) and 22 s (54 k-points, spin-polarised) on 4 vCPUs (AMD EPYC).", "r²SCAN relaxation (14 atoms, 81 k-points, 5 steps): 8 s on 16 vCPUs (AMD EPYC).", "r²SCAN single point with band energies (14 atoms, 100 k-points, bands at 108 k-points): 12 s on 16 vCPUs (AMD EPYC).", "r²SCAN single point with band energies (14 atoms, 100 k-points, bands at 17 k-points): 17 s on 4 vCPUs (AMD EPYC).", "Together these used 10 vCPU-minutes."]}}